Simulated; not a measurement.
{"material": "amorphous SiO₂/largely crystalline HfO₂ with an oxide layer of 75% Ge and 25% Sc", "family": "dipole layers between amorphous silica and largely crystalline hafnia", "design": {"dopant": "Ge", "codopant": "Sc", "share": 25}, "added_cations_1e14_per_cm2": {"Ge": 5.44, "Sc": 1.81}, "method": "Learned potentials made this structure. NEP89 quenched the two films, and PET-MAD relaxed them, and then, with every mass set to 25 u, melted the middle of the stack at 5000 K, held it at 3200 K for 4.5 ps, cooled it to 1400 K in 9 ps and then to 100 K, and relaxed it. r²SCAN at 500 eV (PAW, Γ point, dipole correction) then relaxed it for up to 12 steps, towards 0.12 eV/Å. Atoms tagged 0 stayed where the potentials put them, and those tagged 2 moved as one body. The undoped stacks' and crystalline oxides' values were calculated beforehand in the DFT code, with the same PAW files. A threshold shift is the vacuum step of a blank, which is the same stack with a layer of HfO₂, less this stack's.", "check_against_measurements": "This method missed its check: for six elements, differences between mean shifts were 0.32 V off, where 0.25 was allowed and predicting no change gives 0.44. That supports a large change's direction, and not its size. The other quantities are unchecked. No measured shift was compared for Ge. Measured with Sc alone, in other stacks: −0.05 V for a whole film of its oxide, with fixed charge taken out (Adachi et al., ECS Transactions 11(4), 157, 2007).", "limits": "There is no silicon channel, gate metal or fixed charge, and the layer was put at the interface by hand. The potentials have no explicit long-range electrostatics. PET-MAD's energies favour large dipoles more than r²SCAN's do, so it probably exaggerates differences between layers. The slab's free faces can set its gap. The melt's height is fixed by an assumed volume for each oxide, which the added thickness mostly repeats.", "note": "This is one small glass. Its step scatters from glass to glass by 0.6 to 1.2 V, depending on the layer, so only the mean of many is a prediction. A state's shares are as the DFT code divides it among the atoms, and another division would give other shares.", "zero_of_the_shifts": "The blank only adds HfO₂ to HfO₂, which should shift nothing, yet its vacuum step lies 0.26 ± 0.05 V from that of the stack with no layer, for an unknown cause. So the zero of these shifts is unsure by about that much, and those from the blank were mostly more negative than the measured ones. This layer's mean shift is negative from the blank and positive from the stack with no layer, so the calculation doesn't show which way it moves a threshold.", "threshold_shift_of_all_cells_V": {"mean": -0.176, "standard_error": 0.079, "cells": 125, "mean_from_the_stack_with_no_layer": 0.093}, "r2SCAN": {"vacuum_step_hafnia_less_silica_eV": -0.786, "slab_gap_eV": 3.653, "highest_filled_state_shares": {"O": 0.95, "Si": 0.0, "Hf": 0.05, "Sc": 0.0, "Ge": 0.0}, "lowest_empty_state_shares": {"O": 0.59, "Si": 0.03, "Hf": 0.13, "Sc": 0.0, "Ge": 0.25}, "threshold_shift_V": -0.596, "largest_force_left_eV_per_angstrom": 0.102, "dopants": {"Ge": {"effective_coordination_number": 4.12, "oxygen_bond_angstrom": 1.774, "share_of_its_oxygens_on_Si": 0.22, "share_of_its_oxygens_on_Hf": 0.65}, "Sc": {"effective_coordination_number": 5.6, "oxygen_bond_angstrom": 2.074, "share_of_its_oxygens_on_Si": 0.17, "share_of_its_oxygens_on_Hf": 0.83}}, "Si_O_Si_bridges": 43, "oxygens_on_one_Si": 10, "O_O_bonds": 0}, "structure_from_the_learned_potentials": {"cell_angstrom": [10.5, 10.5, 29.0], "elements": "O O O O O O O O Si O Si O O O Si O Si O O Si O Si O O Si Si Si O O O Si O O O Si O Si O O O Si O O O O O O O O Si Si Si Si O Si O O O O Si O O Si O Si O Si O O O Si Si Hf O O Hf Hf O O O O Hf O O O O O Hf O Hf O O O O Hf O O Hf O Hf O Hf O O O O O O Hf O O O O Hf Hf Hf O Hf O O Hf O O O Hf O Hf O O O Hf Hf O O Hf O Hf O O O Hf O Hf O O O O Sc O O O O O Ge O O O Ge Sc Ge Ge Ge Ge O O O O", "tags": "00101010110110110010100000011110010101010110100010100010111100111010101121212222121221211112112121121212221122221211212211212212212211211112121111111111111111111111111", "positions_angstrom": [[5.346, 7.885, 5.571], [6.791, 5.822, 5.972], [6.992, 10.079, 10.619], [0.037, 2.566, 6.787], [6.952, 1.7, 15.851], [3.437, 4.273, 8.206], [9.651, 1.897, 14.685], [1.665, 0.792, 5.818], [3.894, 8.809, 11.444], [9.516, 10.474, 12.791], [1.586, 2.216, 6.581], [6.97, 4.562, 9.657], [0.551, 9.263, 10.984], [2.336, 8.826, 7.317], [7.73, 0.676, 9.655], [2.068, 3.236, 10.382], [7.77, 0.373, 6.419], [4.191, 5.452, 5.947], [4.99, 1.892, 13.709], [1.474, 7.513, 7.794], [7.036, 2.042, 10.103], [8.383, 5.905, 6.241], [7.542, 0.557, 8.015], [5.347, 9.317, 7.767], [9.937, 8.491, 6.031], [5.214, 8.133, 8.882], [2.143, 9.734, 5.956], [0.018, 3.923, 11.985], [1.121, 8.137, 16.304], [4.031, 8.677, 9.832], [10.291, 0.16, 11.374], [5.153, 6.782, 7.966], [8.458, 3.424, 8.106], [3.141, 4.193, 15.531], [2.932, 2.97, 9.021], [4.55, 2.689, 9.527], [5.375, 6.476, 6.369], [7.987, 8.092, 12.138], [8.534, 5.994, 7.866], [2.655, 7.825, 11.782], [9.028, 3.075, 6.608], [5.372, 8.454, 12.078], [9.643, 5.165, 10.01], [8.937, 9.77, 6.12], [0.428, 6.629, 11.667], [9.098, 7.178, 5.494], [3.725, 9.862, 5.515], [1.899, 6.135, 7.014], [9.301, 0.581, 10.14], [8.52, 4.809, 8.976], [6.77, 8.591, 11.212], [2.922, 4.879, 6.775], [5.168, 9.394, 6.138], [10.449, 7.977, 7.485], [8.306, 7.025, 13.35], [0.84, 8.941, 5.252], [6.486, 7.766, 9.838], [0.844, 1.38, 11.651], [9.647, 7.463, 14.222], [1.274, 2.928, 11.794], [6.382, 10.398, 5.706], [2.355, 1.893, 7.967], [1.265, 7.796, 10.93], [5.587, 3.625, 11.666], [9.859, 0.318, 14.347], [8.192, 1.866, 5.911], [5.996, 3.279, 10.118], [2.261, 3.598, 5.983], [1.564, 7.334, 9.399], [8.988, 4.465, 5.756], [9.939, 5.361, 11.579], [5.958, 3.132, 13.132], [4.016, 2.429, 23.323], [10.115, 9.724, 18.858], [2.727, 4.182, 23.693], [3.133, 7.169, 16.295], [1.35, 4.181, 22.223], [0.228, 9.431, 21.927], [8.008, 5.924, 21.733], [8.002, 9.426, 21.732], [8.938, 10.007, 15.388], [4.012, 9.429, 23.324], [4.712, 6.311, 19.118], [5.481, 5.93, 21.925], [5.166, 7.679, 23.744], [7.332, 0.572, 20.025], [2.754, 9.429, 21.741], [4.506, 2.838, 15.666], [6.833, 7.767, 20.012], [8.097, 2.454, 19.606], [1.322, 2.468, 18.043], [7.972, 7.678, 23.685], [7.483, 8.876, 17.738], [5.62, 4.172, 14.325], [1.349, 7.682, 22.225], [7.506, 2.681, 13.261], [2.721, 0.679, 23.695], [5.556, 7.834, 18.124], [4.237, 0.988, 19.915], [4.018, 5.929, 23.321], [5.424, 4.229, 16.769], [6.601, 4.181, 22.218], [3.995, 4.016, 19.801], [10.413, 7.682, 23.748], [5.168, 4.18, 23.746], [2.724, 7.682, 23.696], [3.312, 1.004, 15.372], [1.472, 4.241, 19.925], [9.261, 9.429, 23.316], [2.758, 5.933, 21.74], [0.23, 2.432, 21.927], [5.477, 9.432, 21.928], [8.203, 4.273, 15.642], [9.263, 2.43, 23.317], [4.381, 10.44, 13.952], [0.604, 7.993, 18.41], [5.164, 0.681, 23.748], [2.78, 2.423, 19.585], [7.971, 0.682, 23.681], [10.411, 0.68, 23.745], [0.543, 4.366, 17.899], [9.45, 7.477, 19.522], [7.974, 4.183, 23.694], [6.975, 6.014, 17.988], [6.594, 0.681, 22.216], [8.005, 2.438, 21.733], [8.225, 9.275, 19.593], [0.233, 5.932, 21.932], [10.415, 4.179, 23.747], [1.335, 0.94, 20.065], [1.348, 0.681, 22.223], [9.262, 5.928, 23.319], [1.57, 10.332, 17.486], [6.42, 2.427, 18.537], [6.597, 7.681, 22.215], [3.232, 8.997, 15.129], [5.53, 4.474, 18.68], [9.301, 4.308, 19.012], [3.502, 8.21, 17.853], [2.756, 2.427, 21.741], [8.205, 5.944, 19.563], [5.478, 2.432, 21.928], [7.129, 10.203, 16.135], [2.027, 5.861, 17.723], [1.516, 6.071, 14.726], [0.435, 3.952, 15.912], [9.371, 1.605, 18.371], [6.626, 5.496, 15.681], [4.0, 2.237, 17.654], [5.129, 6.996, 16.314], [6.979, 4.27, 20.124], [10.034, 6.37, 17.148], [2.032, 3.296, 13.231], [0.469, 0.861, 18.522], [0.925, 10.484, 14.57], [8.691, 5.649, 12.542], [1.597, 7.512, 19.994], [0.099, 6.872, 15.535], [2.831, 5.86, 19.706], [8.132, 2.726, 14.925], [1.63, 4.237, 14.702], [5.15, 1.142, 18.48], [2.095, 10.219, 15.82], [3.597, 10.224, 12.148], [5.476, 10.229, 17.541], [6.045, 9.724, 14.628], [7.119, 6.841, 14.357]]}, "structure_after_r2SCAN": {"cell_angstrom": [10.5, 10.5, 29.0], "elements": "O O O O O O O O Si O Si O O O Si O Si O O Si O Si O O Si Si Si O O O Si O O O Si O Si O O O Si O O O O O O O O Si Si Si Si O Si O O O O Si O O Si O Si O Si O O O Si Si Hf O O Hf Hf O O O O Hf O O O O O Hf O Hf O O O O Hf O O Hf O Hf O Hf O O O O O O Hf O O O O Hf Hf Hf O Hf O O Hf O O O Hf O Hf O O O Hf Hf O O Hf O Hf O O O Hf O Hf O O O O Sc O O O O O Ge O O O Ge Sc Ge Ge Ge Ge O O O O", "tags": "00101010110110110010100000011110010101010110100010100010111100111010101121212222121221211112112121121212221122221211212211212212212211211112121111111111111111111111111", "positions_angstrom": [[5.346, 7.885, 5.571], [6.791, 5.822, 5.972], [6.972, 10.11, 10.622], [0.037, 2.566, 6.787], [7.137, 1.645, 15.699], [3.437, 4.273, 8.206], [9.826, 1.848, 14.519], [1.665, 0.792, 5.818], [3.846, 8.859, 11.384], [9.568, 10.401, 12.71], [1.586, 2.216, 6.581], [6.964, 4.583, 9.621], [0.558, 9.225, 10.875], [2.336, 8.826, 7.317], [7.726, 0.681, 9.642], [2.052, 3.261, 10.342], [7.77, 0.373, 6.419], [4.191, 5.452, 5.947], [5.166, 1.803, 13.574], [1.474, 7.513, 7.794], [7.053, 2.06, 10.07], [8.383, 5.905, 6.241], [7.542, 0.557, 8.015], [5.347, 9.317, 7.767], [9.937, 8.491, 6.031], [5.214, 8.133, 8.882], [2.143, 9.734, 5.956], [0.068, 3.904, 12.009], [1.325, 8.076, 16.054], [4.01, 8.674, 9.793], [10.307, 0.115, 11.286], [5.153, 6.782, 7.966], [8.458, 3.424, 8.106], [3.256, 4.048, 15.375], [2.932, 2.97, 9.021], [4.552, 2.682, 9.508], [5.375, 6.476, 6.369], [7.988, 8.095, 12.097], [8.534, 5.994, 7.866], [2.655, 7.831, 11.751], [9.028, 3.075, 6.608], [5.333, 8.568, 12.083], [9.688, 5.085, 9.977], [8.937, 9.77, 6.12], [0.444, 6.596, 11.622], [9.098, 7.178, 5.494], [3.725, 9.862, 5.515], [1.899, 6.135, 7.014], [9.295, 0.542, 10.08], [8.52, 4.809, 8.976], [6.76, 8.627, 11.221], [2.922, 4.879, 6.775], [5.168, 9.394, 6.138], [10.449, 7.977, 7.485], [8.358, 6.996, 13.266], [0.84, 8.941, 5.252], [6.461, 7.782, 9.865], [0.846, 1.346, 11.524], [9.733, 7.393, 14.098], [1.289, 2.875, 11.74], [6.382, 10.398, 5.706], [2.355, 1.893, 7.967], [1.273, 7.766, 10.896], [5.627, 3.632, 11.617], [10.031, 0.261, 14.229], [8.192, 1.866, 5.911], [6.001, 3.285, 10.073], [2.261, 3.598, 5.983], [1.589, 7.284, 9.38], [8.988, 4.465, 5.756], [9.975, 5.316, 11.542], [6.093, 3.07, 13.028], [4.276, 2.398, 23.087], [10.302, 9.742, 18.681], [2.987, 4.151, 23.457], [3.316, 7.069, 16.098], [1.61, 4.15, 21.987], [0.488, 9.4, 21.69], [8.268, 5.893, 21.496], [8.262, 9.395, 21.496], [9.169, 9.962, 15.322], [4.272, 9.398, 23.088], [4.914, 6.316, 18.949], [5.741, 5.899, 21.689], [5.426, 7.648, 23.508], [7.538, 0.547, 19.776], [3.014, 9.398, 21.504], [4.65, 2.728, 15.536], [7.066, 7.712, 19.793], [8.317, 2.442, 19.376], [1.561, 2.417, 17.793], [8.232, 7.647, 23.448], [7.687, 8.791, 17.524], [5.758, 4.091, 14.228], [1.609, 7.651, 21.989], [7.652, 2.653, 13.108], [2.981, 0.648, 23.458], [5.73, 7.815, 17.918], [4.49, 0.947, 19.778], [4.278, 5.898, 23.085], [5.506, 4.167, 16.644], [6.861, 4.15, 21.982], [4.199, 3.982, 19.567], [10.673, 7.651, 23.512], [5.428, 4.149, 23.509], [2.984, 7.651, 23.46], [3.503, 0.865, 15.204], [1.694, 4.191, 19.698], [9.521, 9.398, 23.08], [3.018, 5.902, 21.503], [0.49, 2.401, 21.691], [5.737, 9.401, 21.692], [8.348, 4.215, 15.488], [9.523, 2.4, 23.08], [4.584, 10.34, 13.763], [0.833, 8.043, 18.189], [5.424, 0.65, 23.511], [3.024, 2.361, 19.356], [8.231, 0.651, 23.445], [10.671, 0.649, 23.509], [0.755, 4.312, 17.726], [9.681, 7.482, 19.305], [8.234, 4.152, 23.458], [7.175, 5.965, 17.77], [6.854, 0.65, 21.979], [8.265, 2.407, 21.496], [8.433, 9.237, 19.37], [0.493, 5.901, 21.696], [10.675, 4.148, 23.511], [1.572, 0.898, 19.825], [1.608, 0.65, 21.987], [9.522, 5.897, 23.082], [1.703, 10.22, 17.256], [6.613, 2.416, 18.344], [6.857, 7.65, 21.979], [3.424, 8.884, 14.872], [5.751, 4.487, 18.522], [9.526, 4.291, 18.819], [3.649, 8.171, 17.619], [3.016, 2.396, 21.505], [8.449, 5.943, 19.331], [5.738, 2.401, 21.691], [7.328, 10.154, 15.977], [2.258, 5.779, 17.487], [1.642, 5.974, 14.511], [0.535, 3.922, 15.75], [9.6, 1.626, 18.133], [6.759, 5.412, 15.566], [4.181, 2.059, 17.478], [5.294, 6.924, 16.155], [7.232, 4.251, 19.904], [10.247, 6.364, 16.992], [2.126, 3.163, 13.121], [0.683, 0.846, 18.289], [1.103, 10.422, 14.356], [8.683, 5.626, 12.429], [1.812, 7.484, 19.752], [0.266, 6.802, 15.353], [3.034, 5.832, 19.473], [8.304, 2.671, 14.767], [1.747, 4.147, 14.554], [5.408, 1.077, 18.345], [2.272, 10.076, 15.592], [3.558, 10.287, 12.032], [5.69, 10.145, 17.41], [6.272, 9.679, 14.464], [7.18, 6.819, 14.277]]}, "run_times": ["melt and quench of 2 cells with the learned potential PET-MAD, 64 runs (167 atoms): 2,068 to 11,118 s each on 4 vCPUs (AMD EPYC, Intel Xeon).", "r²SCAN relaxation, 128 runs (167 atoms): 99 to 1,210 s each on 16 vCPUs (AMD EPYC, Intel Xeon).", "HSE06 single point, 4 runs (167 atoms): 429 to 736 s each on 16 vCPUs (AMD EPYC)."]}